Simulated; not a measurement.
{"formula": "Ca2Ni2Ga3", "space_group": "C2/m", "property": "optical response and colour of a metal", "method": {"name": "r²SCAN", "program": "dft", "known_error": "In our tests on 21 metals, its reflectance near 633 nm missed the measured one by 4 percentage points in the median, but by 19 to 28 in copper, TiN and AuAl₂, and in an earlier test by 38 in VN."}, "notes": ["The spectrum is that of independent particles, without local fields or spin–orbit coupling. The free electrons' damping isn't calculated, but taken as 0.1 eV. The transitions between bands are smeared by 0.1 eV, and their lifetimes, which would smooth peaks and dips, are left out.", "A reflectance is a flat surface's at normal incidence, and the colour is that of its mirror reflection in daylight. They and ε are means over polarisations. The film is free-standing and has that mean ε, and the sunlight is AM1.5G. The sphere is far smaller than the wavelength, and a value for a range is a mean over photon energy.", "The lowest plasmon is taken as the first energy at which ε₁ rises through zero with an ε₂ under 2, or under 5 if that zero is sharp. The strongest peak of energy loss can lie far higher. Over 8 eV ε₁ often grazes zero, so the plasmon can be many eV wide, and another zero could have counted. Its energy hasn't been tested against measurement."], "values": {"unscreened_plasma_energy_of_free_electrons_eV": 4.12, "least_unscreened_plasma_energy_over_polarisations_eV": 3.27, "polarisation_of_plasmon_and_onset": "in the direction in which the crystal conducts best", "lowest_plasmon_eV": 13.46, "interband_onset_eV": null, "reflectance_percent": {"450 nm": 49, "550 nm": 52, "633 nm": 51, "650 nm": 51}, "permittivity_at_633_nm": {"ε1": -0.52, "ε2": 15}, "interband_ε2": {"0.5 eV": 48, "0.75 eV": 46, "1 eV": 23, "1.25 eV": 19, "1.5 eV": 18, "2 eV": 15, "3 eV": 10, "5 eV": 6.7}, "plasmonic_quality_−ε1/ε2_at_633_nm": 0.03, "colour_CIELAB": {"L*": 77, "a*": -1, "b*": 2, "C*": 3}, "sunlight_absorbed_by_an_opaque_piece_percent": 43, "daylight_through_a_10_nm_film_percent": 29, "width_of_hyperbolic_range_eV": 0.0, "absorption_of_a_small_sphere_in_water_um2_per_um3": {"400 to 700 nm": 20, "700 to 1350 nm": 7.1}, "mean_interband_ε2_from_800_to_2500_nm": 29}, "structure": {"cell": {"a": 10.37, "b": 3.977, "c": 7.11, "beta": 119.64}, "sites": [["Ca", "4i", 0.3606, 0, 0.2344], ["Ni", "4i", 0.3797, 0, 0.8017], ["Ga", "2a", 0, 0, 0], ["Ga", "4i", 0.1525, 0, 0.4425]], "relaxed_in": "r²SCAN", "starting_structure": "a calculated one from the Alexandria database"}, "ground_state": {"method": "r²SCAN", "program": "dft", "energy_above_hull_meV_per_atom": 33, "magnetic_order": "none"}, "notes_on_the_results": {"notes": ["The free electrons' plasma energy is 4.12 eV (4.8 along b, 4.2 at 45° from c and 3.3 at 16° from a). The plasmon is given for light polarised in the direction in which the crystal conducts best. With the transitions between bands, the lowest plasmon lies at 13.46 eV, where that polarisation's ε₁ rises through zero and ε₂, with the free electrons' part, is 0.46.", "For light polarised in the direction in which the crystal conducts best, the ε₂ of the transitions between bands is already over 1 at 0.3 eV, the lowest energy that is looked at, so no onset is given. A clear window, in which it stays under 1 just above the plasmon, is looked for only where the plasmon lies under 5 eV.", "At 633 nm, by axis, ε is −3.3 + 16i along b, −1.5 + 12i along a and 3.2 + 18i perpendicular to the ab plane. Depending on the polarisation, the reflectance runs from 47 to 55%, a contrast of 7 points by the unrounded values.", "The absorption of a small sphere of it in water has no strong, clear peak between 0.5 and 5 eV, but rises to 72 μm² per μm³ by 5 eV. The sphere's plasmon needs ε₁ near −3.5 and a small ε₂.", "From 2.93 eV to 5.10 eV, ε₁ is negative for one polarisation and positive for another, and that is the widest of several such stretches. But to count as hyperbolic it has to be larger in size than ε₂ in both, and no such range is 0.05 eV wide. Within that stretch it comes nearest at 3.88 eV, where ε is −2.6 + 8.1i along b and 1.9 + 6.9i at 21° from a."]}, "run_times": {"this_property": ["r²SCAN single point with independent-particle optics (7 atoms, 450 k-points, 107 bands, k·p interpolation between the k-points): 90 s on 4 vCPUs (AMD EPYC)."]}}